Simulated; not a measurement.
{"property": "binding energies and charge levels of a defect pair", "host": "silicon", "formula": "Si", "space_group": "Fd-3m", "defect": "Ge on a site of Si next to an interstitial Cu", "symbol": "Ge_Si–Cu_i", "method": "The defects' values and the gaps are calculated by DFT, and not measured. The main ones are the hybrid HSE06's, with r²SCAN's beside them where those were obtained. The program is the DFT code, a plane-wave PAW code, at 420 eV, with one mean-value k-point in each supercell. In every functional the cell is held at r²SCAN's lattice, and the host's sites and the distances between them are r²SCAN's. At each charge r²SCAN relaxed many starts in the small cell (sites, bonds made or broken, spins and random moves), and the best of those in the main cell. HSE06 then relaxed the best few at the charges that might be stable, with further starts where a carrier might settle on one atom. In the main cell the lowest states' energies add r²SCAN's change from that k-point to a 2×2×2 mesh. Charged cells have Kumagai and Oba's correction (Phys. Rev. B 89, 195205), by our own code, with the static permittivity. Band edges are the perfect crystal's in the same functional, a hybrid's from a coarse mesh plus r²SCAN's change to a fine one, and they aren't shifted to the measured gap. As a check of the size, r²SCAN's lowest structures were relaxed again in the large cell. There is no spin–orbit coupling, dispersion term or vibrational energy. Each run's spin is collinear and fixed. Open shells with no net spin were tried only on dangling bonds in a covalent crystal, or where some moments had turned over by themselves. Holes on separate anions were mostly tried only with parallel spins, so their net spin is undecided.", "known_error": "Against 60 measured levels of pairs, most of them in Si and none a deep one in an oxide, this method's HSE06 missed by 0.09 eV on average and by at most 0.42, so close levels or spins may be in the wrong order, and 14 of the 60 came out metastable or at or beyond a band's edge. Against 18 measured binding energies HSE06 missed by 0.21 eV on average and by at most 0.74, nearly always binding too strongly. Other functionals' values weren't checked against measurements. Levels in wide-gap oxides and nitrides are probably less sure, since they move with the share of exact exchange. The large cell moved about 95% of r²SCAN's levels and bindings by 0.09 eV or less, though it tends to move a layered host's further. Searching 61 defects again, with three times the random moves, found a lower state in HSE06 for 5 of them, by 0.2 to 0.5 eV, and at 7 of 183 stable charges.", "definitions": "The two parts are nearest neighbours of their kinds of site, and an interstitial lies beside its partner or on an atom beside it. A binding energy is the separate parts' energy less the pair's, so it's positive where they attract. At a fixed charge the parts share it in the cheapest way that their counted states allow, which may leave a hole (h⁺) or an electron (e⁻) to the crystal. At a given Fermi level each has its own stable charge, and electrons come and go at that level. A neutral defect is the lowest of its neutral state and its charged ones with their carriers given to the crystal, at the band's edge or self-trapped. Each charge has the lowest sites, shape and spin that were found for it, so a level may join states on unlike sites. Levels are thermodynamic. Stable charges, structures and unlabelled values are HSE06's. A level at or just beyond an edge is of a localised state, and may lie inside the real gap, above all where HSE06's is too narrow. Another functional's values are for the same charges, from its own valence band, and may lie outside its own gap. They're left out where no such state was obtained in it, or its lowest isn't counted. A state isn't counted if a carrier has over 30% of its weight spread on the far half of the atoms, so shallow, hydrogen-like levels are missing, and such a donor or acceptor shows as charged across the gap. Nor is one in which the host breaks down at an extreme charge, by joining its anions with more holes than the parts bring or by further atoms leaving their sites, though most that have a milder charge's shape do count, as do most pairs with v_O at +2. Such states weren't searched in full. A state's energy is its cell's less the perfect cell's, with its electrons exchanged at the valence band's top and no reservoir for its atoms. Its nearest atoms are in Å from its middle. An atom's moment is the spin in its share of the cell, which can be a neighbour's dangling bond's. A small v is a vacancy.", "notes_with_values_in_HSE06_unless_they_name_another_method": [], "band_gap_eV": {"HSE06": 1.14, "r2SCAN": 0.77}, "binding_energies": {"at_fixed_charge": [{"reaction": "Ge_Si(0) + Cu_i(+1) → Ge_Si–Cu_i(+1)", "binding_eV": {"HSE06": 0.0, "r2SCAN": -0.01, "r2SCAN_in_the_large_cell": -0.01}}, {"reaction": "Ge_Si(0) + Cu_i(0) → Ge_Si–Cu_i(0)", "binding_eV": {"HSE06": -0.01, "r2SCAN": -0.03, "r2SCAN_in_the_large_cell": -0.02}}], "by_fermi_level_in_HSE06": [{"fermi_level": "the valence band's top", "reaction": "Ge_Si(0) + Cu_i(+1) → Ge_Si–Cu_i(+1)", "binding_eV": {"HSE06": 0.0}}, {"fermi_level": "mid-gap", "reaction": "Ge_Si(0) + Cu_i(+1) → Ge_Si–Cu_i(+1)", "binding_eV": {"HSE06": 0.0}}, {"fermi_level": "the conduction band's bottom", "reaction": "Ge_Si(0) + Cu_i(0) → Ge_Si–Cu_i(0)", "binding_eV": {"HSE06": -0.01}}], "between_neutral_defects_in_HSE06": {"binding_eV": {"HSE06": -0.01}, "with_their_carriers_in_the_crystal": []}}, "stable_charges_in_HSE06": [1, 0], "charge_transition_levels": [{"transition": "(+1/0)", "above_valence_band_eV": {"HSE06": 1.04, "r2SCAN": 0.67, "r2SCAN_in_the_large_cell": 0.66}, "below_conduction_band_in_HSE06_eV": 0.1}], "parts_alone": {"Ge_Si": {"stable_charges_in_HSE06": [0], "charge_transition_levels": []}, "Cu_i": {"stable_charges_in_HSE06": [1, 0], "charge_transition_levels": [{"transition": "(+1/0)", "above_valence_band_eV": {"HSE06": 1.03, "r2SCAN": 0.65, "r2SCAN_in_the_large_cell": 0.64}, "below_conduction_band_in_HSE06_eV": 0.11}]}}, "states": [{"method": "HSE06, with r²SCAN's change to the finer mesh in its energy", "charge": 1, "stable_for_fermi_levels_eV": [0.0, 1.04], "net_spin_μB": 0, "structure": "One Cu lies between the sites, with 9 Si at 2.42 to 2.76 Å and 1 Ge at 2.78 Å. One Ge lies on a 4-fold site of Si, with 4 Si at 2.39 to 2.44 Å and 1 Cu at 2.78 Å. Those two atoms are 2.78 Å apart.", "energy_eV": {"HSE06": -10282.915}, "of_which_Kumagai_Oba_correction_eV": 0.173, "nearest_atoms": ["Cu 0.00 0.00 1.39", "Ge 0.00 0.00 -1.39", "Si -1.39 -1.39 -2.74", "Si 1.40 1.40 -2.74", "Si -1.41 -1.41 2.78", "Si 1.41 1.41 2.78", "Si -1.42 1.43 -0.01", "Si 1.43 -1.42 -0.01", "Si 0.00 0.00 4.12", "Si -2.75 0.00 1.38", "Si 0.00 -2.75 1.38", "Si 0.00 2.75 1.38", "Si 2.75 0.00 1.38"], "next_state_found": {"method": "HSE06, with r²SCAN's change to the finer mesh in its energy", "higher_by_eV": {"HSE06": 0.03}, "net_spin_μB": 0, "structure": "One Cu lies between the sites, with 9 Si at 2.42 to 2.83 Å and 1 Ge at 2.52 Å. One Ge lies on a 4-fold site of Si, with 4 Si at 2.39 to 2.44 Å and 1 Cu at 2.52 Å. Those two atoms are 2.52 Å apart."}}, {"method": "HSE06, with r²SCAN's change to the finer mesh in its energy", "charge": 0, "stable_for_fermi_levels_eV": [1.04, 1.14], "net_spin_μB": 1, "structure": "One Ge lies on a 4-fold site of Si, with 4 Si at 2.39 to 2.44 Å and 1 Cu at 2.79 Å. One Cu lies between the sites, with 9 Si at 2.42 to 2.76 Å and 1 Ge at 2.79 Å. Those two atoms are 2.79 Å apart. Its largest moments, in μB, are 0.10 on Cu.", "energy_eV": {"HSE06": -10281.87}, "of_which_Kumagai_Oba_correction_eV": 0, "nearest_atoms": ["Ge -1.39 0.00 0.00", "Cu 1.39 0.00 0.00", "Si -2.75 -1.40 -1.39", "Si -2.75 1.39 1.40", "Si 2.77 -1.41 -1.40", "Si 2.78 1.40 1.41", "Si -0.01 1.42 -1.42", "Si 0.00 -1.42 1.42", "Si 4.11 -0.01 0.01", "Si 1.37 2.74 0.01", "Si 1.37 -0.01 -2.74", "Si 1.38 -2.75 0.00", "Si 1.38 0.00 2.75"], "next_state_found": {"method": "HSE06, with r²SCAN's change to the finer mesh in its energy", "higher_by_eV": {"HSE06": 0.05}, "net_spin_μB": 1, "structure": "One Ge lies on a 4-fold site of Si, with 4 Si at 2.39 to 2.43 Å and 1 Cu at 2.53 Å. One Cu lies between the sites, with 9 Si at 2.41 to 2.82 Å and 1 Ge at 2.53 Å. Those two atoms are 2.53 Å apart. No atom near it has a moment of 0.1 μB."}}, {"method": "HSE06, with r²SCAN's change to the finer mesh in its energy", "charge": -1, "stable_for_fermi_levels_eV": null, "net_spin_μB": 0, "structure": "One Ge lies on a 4-fold site of Si, with 4 Si at 2.39 to 2.44 Å and 1 Cu at 2.80 Å. One Cu lies between the sites, with 9 Si at 2.41 to 2.77 Å and 1 Ge at 2.80 Å. Those two atoms are 2.80 Å apart.", "energy_eV": {"HSE06": -10280.609}, "of_which_Kumagai_Oba_correction_eV": -0.005}], "search": {"charges_tried": [-3, -2, -1, 0, 1, 2, 3], "r2SCAN_relaxations_in_the_small_cell": 256, "r2SCAN_relaxations_in_the_main_cell": 14, "HSE06_relaxations": 6}, "host_crystal": {"lattice": "relaxed in r²SCAN", "primitive_cell_Å": ["0.0000 2.7221 -2.7221", "-2.7221 -2.7221 0.0000", "0.0000 2.7221 2.7221"], "atoms_Å": ["Si -2.0415 0.6805 -2.0416", "Si -0.6805 2.0416 2.0416"], "static_permittivity_in_r2SCAN_xx_yy_zz": [11.7, 11.7, 11.7], "supercells": {"small": {"atoms": 64, "nearest_image_Å": 10.9}, "main": {"atoms": 216, "nearest_image_Å": 16.3, "matrix": [[-3, -6, -3], [-3, 0, 3], [-3, 0, -3]], "k_point": [0.23, -0.23, -0.25]}, "large": {"atoms": 512, "nearest_image_Å": 21.8}}}, "run_times": ["search of many r²SCAN relaxations, four at a time, in the small cell, 10 runs (64 to 65 atoms): 330 to 909 s each on 16 vCPUs (AMD EPYC).", "r²SCAN relaxation, in the main cell, 15 runs: 70 to 307 s each on 8 vCPUs (AMD EPYC).", "HSE06 band edges, in the primitive cell (2 atoms): 7 s on 32 vCPUs (AMD EPYC).", "r²SCAN band edges, in the primitive cell, 2 runs (2 atoms): 6 to 14 s each on 32 vCPUs (AMD EPYC).", "HSE06 relaxation, in the main cell, 7 runs: 7 to 19 s each on one H100.", "r²SCAN single point, in the main cell on 2×2×2 k-points, 13 runs: 87 to 297 s each on 16 vCPUs (AMD EPYC).", "r²SCAN single point, in the main cell, 6 runs: 69 to 149 s each on 8 vCPUs (AMD EPYC).", "r²SCAN relaxation, in the large cell: 113 s on 32 vCPUs (AMD EPYC).", "r²SCAN relaxation, in the large cell, 3 runs: 9 to 15 s each on one H100."]}